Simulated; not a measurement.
{"formula": "Sr2MgWO6", "space_group": "I4/m", "property": "elastic stiffness", "method": {"name": "r²SCAN, from the stresses under small strains with the atoms relaxed, at 0 K", "program": "dft", "known_error": "In our tests of r²SCAN on semiconductors and insulators without moments, the bulk modulus was typically 6% from the measured one (167 crystals), and the shear modulus 4%, mostly too high (57)."}, "notes": ["The values leave out spin–orbit coupling.", "The remaining notes are on the crystal's structure and ground state.", "In a wide-gap oxide of Ti, V, Nb, Ta, Mo or W, the gap in r²SCAN is typically 0 to 15% below the measured edge of absorption, by our tests."], "caution": "Some of these results are doubtful; see the notes after them.", "structure": {"cell": {"a": 5.57, "c": 7.971}, "sites": [["Sr", "4d", 0, 0.5, 0.25], ["Mg", "2a", 0, 0, 0], ["W", "2b", 0, 0, 0.5], ["O", "4e", 0, 0, 0.259], ["O", "8h", 0.2237, 0.2946, 0]], "relaxed_in": "r²SCAN", "starting_structure": "a calculated one from the Materials Project"}, "values": {"bulk_modulus_GPa": null, "shear_modulus_GPa": null, "young_modulus_GPa": null, "poisson_ratio": null, "elastically_stable": null, "elastic_constants_GPa": null, "density_g_per_cm3": 6.44}, "ground_state": {"method": "r²SCAN", "program": "dft", "energy_above_hull_meV_per_atom": 0, "magnetic_order": "none"}, "notes_on_the_results": {"notes": ["A strain of about 1% moves atoms by up to 0.29 Å, too far for the stresses to be taken as linear in it, so there are no reliable elastic constants. The crystal is very soft along that motion, or unstable. Atoms of the site O2, counting that element's sites in the structure's order, move furthest, one of them roughly along [1−1−1], under the strain ε₃ = −1%, ε₄ = −1.5%, ε₆ = −1.5% (x along a and y in the plane of a and b).", "A linear fit to the stresses all the same gives, in GPa, C₁₁ = 258, C₁₂ = 68.7, C₁₃ = 117, C₃₃ = 183, C₄₄ = 71.9, C₆₆ = 57.1, C₁₆ = 4.5 (atoms relaxed under strains of about 1%, x along a and y in the plane of a and b). Hill's mean of those gives a bulk modulus of 145 GPa and a shear modulus of 63.4 GPa. These numbers may be far off, and don't count as results."]}, "run_times": {"this_property": ["r²SCAN relaxation in a fixed cell for the elastic constants, 4 runs (10 atoms, 144 k-points): from 16 s (6 steps) to 61 s (12 steps) on 16 vCPUs (AMD EPYC), summing to 2.5 min."]}}